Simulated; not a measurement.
{"property": "XPS core-level shifts at a defect", "host": "4H-SiC", "formula": "SiC", "space_group": "P6_3mc", "defect": "vanadium (V, which isn't a vacancy) on a site of Si", "symbol": "V_Si(+1)", "charge": 1, "series": ["Core-level shifts of the host's atoms around a guest on a site of Si in 4H-SiC"], "method": "Every value is calculated by DFT, and not measured, in the plane-wave PAW program VASP 6.6.1. The cell has 160 sites, on a lattice from r²SCAN in our DFT code, with one mean-value k-point, a cutoff of 410 eV and the PAW files C, Si_GW and V_sv. The start is the lowest state of this charge in an earlier search of many sites, shapes and spins, in r²SCAN and HSE06. Its relaxation is in the meta-GGA r²SCAN, as a closed shell. That state's bonds, charges and core levels are used to choose at most three atoms, within 5.5 Å of the defect. On that structure, r²SCAN, the screened hybrid HSE06 and the GGA PBEsol give each one's binding energy as the difference of two total energies (ΔSCF), without and with a whole core hole. Its electron leaves the cell, the valence electrons relax, and the atoms and the other core electrons are held. The hole has no spin, and there is no spin–orbit coupling. Such an energy holds a constant of the PAW file, so only its shift is given, from a reference in the same supercell. Our own code aligns each cell with the perfect one by its far atoms' core levels, and takes out the potential of a charged defect's images, as Kumagai and Oba's point charges (Phys. Rev. B 89, 195205) in the crystal's calculated static permittivity. Bader charges are from critic2, with the smooth valence density summed in the whole density's basins, so they can differ from all-electron ones. The warm-ups start from neutral atoms' density, which in a charged cell draws a harmless warning from VASP's mixer (BRMIX).", "definitions": "A positive shift is to a higher binding energy. It's that between two peaks of one sample, with one Fermi level, in the limit of few defects. A defect that moves the Fermi level also moves all the peaks together, which isn't counted. A charged defect's own potential is counted, with no screening by free carriers or by a nearby defect of the other sign. The initial-state part is from the Kohn–Sham core level in the ground state, and the screening part is the rest, which is negative where the electrons screen the hole better than at the reference. The final state is the one that an SCF with a closed shell reached, and there are no satellites, widths or intensities. Few atoms lie beside a dilute defect, so a shift doesn't show that its peak could be seen. A small v is a vacancy.", "lab_check": "This method missed its lab check, whose mark was a mean miss of 25%. On 36 shifts of a host's atom with one or two known bonds changed, r²SCAN's mean miss was 0.63 eV, or 56% of the measured shifts' mean size (59% in HSE06 and 52% in PBEsol). Of the 34 that were measured at 0.3 eV or more, it gave 33 the right sign and 1 almost no shift, but it gave the smaller shift of Si–H in silicon the wrong sign. All are lines of O, C, Si, Ge or As, so no metal's line was checked, and none was measured at a lone defect in a bulk crystal. They are of the same bond at a surface, at an interface or in a film, where its strain, screening and charge differ. Our shift was too large in 13 of the 14 where our defect was charged (mostly O–H), and too small in 15 of the 22 where it was neutral. On 6 shifts between two forms of a guest, mostly in heavily doped or implanted samples, r²SCAN's mean miss was 2.55 eV (89%), with every sign right. Most of that miss is from two shifts in SiO₂ between forms of opposite charge, which it made about 2.5 times too large.", "known_error": "In our tests in r²SCAN, a cell about twice as large moved 35 shifts at 16 charged defects by a mean 0.02 eV (1.5% of their mean size) and at most 0.08, and 12 shifts at 6 neutral ones by a mean 0.04 eV (6%) and at most 0.15, at a deep defect in silicon. A cutoff of 600 eV with harder PAW files for the light elements moved 20 shifts by a mean 0.01 eV (0.7%). Like atoms' core levels in the perfect cells differ by up to 0.04 eV, and mostly by under 0.01, so a shift of under 0.1 eV means little. Searching 61 defects again, with three times the random moves, found a lower state at 7 of their 183 stable charges (4%).", "notes": ["V's own line isn't given, as this defect is the reference for V's other forms in this crystal.", "In our tests on a few gas molecules, the frozen core of this PAW file for Si made Si 2p shifts about 10% larger than all-electron ΔSCF's in PySCF with bonds to F or Cl, and about 20% with bonds to O."], "lines": [{"line": "C 1s", "atom": "C2", "which": "the C whose bonds the defect changes most, or one of several such, which is on or near a site of its own, 1.9 Å from the nearest part of the defect", "neighbours_in_r²SCAN": "1 V at 1.91 Å and 3 Si at 1.91 Å", "Bader_charge_in_r²SCAN_e": -2.31, "against": "the line of C on the same kind of site in the perfect crystal", "shift_eV": {"r²SCAN": 0.47, "HSE06": 0.53, "PBEsol": 0.45}, "shift_from_the_mean_line_of_all_its_sites_eV": {"r²SCAN": 0.45, "HSE06": 0.51, "PBEsol": 0.43}, "agreement_between_methods": "The three methods agree on the sign. They span 0.08 eV, or 17% of their mean size.", "parts_in_r²SCAN_eV": {"initial_state": 0.78, "screening": -0.31}, "alignment_and_images_included_in_r²SCAN_eV": 0.33, "reference_sites_in_r²SCAN": [{"is_this_atom's": true, "share": 0.5, "neighbours": "4 Si at 1.88 to 1.90 Å", "Bader_charge_e": -2.73, "shift_from_the_mean_eV": -0.03}, {"share": 0.5, "neighbours": "4 Si at 1.89 Å", "Bader_charge_e": -2.73, "shift_from_the_mean_eV": 0.03}]}, {"line": "Si 2p", "atom": "Si10", "which": "of the Si at and around the defect, the one with the largest initial-state shift, which is on or near a site of its own, 3.1 Å from the nearest part of the defect", "neighbours_in_r²SCAN": "4 C at 1.87 to 1.91 Å", "Bader_charge_in_r²SCAN_e": 2.73, "against": "the line of Si on the same kind of site in the perfect crystal", "shift_eV": {"r²SCAN": 0.47, "HSE06": 0.49, "PBEsol": 0.46}, "shift_from_the_mean_line_of_all_its_sites_eV": {"r²SCAN": 0.45, "HSE06": 0.48, "PBEsol": 0.44}, "agreement_between_methods": "The three methods agree on the sign. They span 0.03 eV, or 6% of their mean size.", "parts_in_r²SCAN_eV": {"initial_state": 0.52, "screening": -0.05}, "alignment_and_images_included_in_r²SCAN_eV": 0.32, "reference_sites_in_r²SCAN": [{"is_this_atom's": true, "share": 0.5, "neighbours": "4 C at 1.88 to 1.89 Å", "Bader_charge_e": 2.74, "shift_from_the_mean_eV": -0.02}, {"share": 0.5, "neighbours": "4 C at 1.89 to 1.90 Å", "Bader_charge_e": 2.73, "shift_from_the_mean_eV": 0.02}]}], "structure_in_r²SCAN": {"shape": "One V lies on a 4-fold site of Si, with 4 C at 1.91 to 1.92 Å. The site of Si that holds V is of kind 2 of 2, which has 4 C at 1.89 to 1.90 Å in the perfect crystal.", "largest_force_eV_per_Å": 0.03, "triplet_above_the_closed_shell_at_this_structure_and_k_point_eV": 1.62, "nearest_and_most_shifted_atoms": {"columns": "atom, x, y and z (Å from the defect's middle), Bader charge (e), and initial-state shift (eV; C 1s and Si 2p) from its own site in the perfect crystal, or for one of the defect's own atoms from its reference", "rows": ["V1 0.000 0.000 0.000 +1.62 –", "C2 0.001 0.001 1.911 -2.31 +0.78", "C3 -1.566 0.910 -0.644 -2.33 +0.73", "C4 0.003 -1.812 -0.644 -2.33 +0.72", "C5 1.569 0.906 -0.645 -2.33 +0.70", "Si6 1.564 -2.676 0.008 +2.72 +0.49", "Si7 0.001 -1.807 2.519 +2.73 +0.51", "Si8 -3.100 -0.012 0.007 +2.72 +0.50", "Si9 -1.562 -2.678 0.007 +2.72 +0.49", "Si10 -1.565 0.906 2.519 +2.73 +0.52", "Si11 3.101 -0.012 0.006 +2.72 +0.49", "Si12 1.539 2.693 0.006 +2.72 +0.49", "Si13 -1.537 2.695 0.007 +2.72 +0.48", "Si14 1.568 0.906 2.519 +2.73 +0.52", "Si15 -1.536 0.889 -2.553 +2.73 +0.49", "Si16 0.002 -1.775 -2.553 +2.73 +0.49"]}, "primitive_cell_Å": ["3.0779 0.0000 0.0000", "-1.5390 2.6655 0.0000", "0.0000 0.0000 10.0772"], "supercell_matrix": [[0, 4, 0], [2, -1, -1], [-5, -2, 0]], "nearest_image_Å": 12.3}, "run_times": ["r²SCAN relaxation in VASP, with core levels and a triplet's single point (160 atoms): 508 s on 16 vCPUs (AMD EPYC).", "r²SCAN relaxation of the perfect cell in VASP, with core levels and Bader charges (160 atoms): 369 s on 16 vCPUs (AMD EPYC).", "r²SCAN single point in VASP, and its Bader charges in critic2, 2 runs (160 atoms): 160 to 228 s each on 16 vCPUs (AMD EPYC, Intel Xeon).", "r²SCAN single points without a core hole and with each, in VASP, from a semilocal warm-up, 3 runs (160 atoms): 379 to 752 s each on 16 vCPUs (AMD EPYC, Intel Xeon).", "HSE06 single point without a core hole, in VASP, from a semilocal warm-up, 2 runs (160 atoms): 604 to 651 s each on 16 vCPUs (AMD EPYC).", "HSE06 single point with a core hole, in VASP, from a semilocal warm-up, 6 runs (160 atoms): 397 to 980 s each on 16 vCPUs (AMD EPYC, Intel Xeon).", "PBEsol single points without a core hole and with each, in VASP, from a semilocal warm-up, 3 runs (160 atoms): 191 to 334 s each on 16 vCPUs (AMD EPYC).", "PBEsol single point without a core hole, in VASP, from a semilocal warm-up (160 atoms): 72 s on 16 vCPUs (AMD EPYC)."]}